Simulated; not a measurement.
{"formula": "ScGaAl2O6", "space_group": "C2/c", "property": "spin–orbit splittings at the band edges", "method": {"name": "r²SCAN with spin–orbit coupling", "program": "dft", "known_error": "In our tests on 11 semiconductors with no atom heavier than tellurium, r²SCAN's split-off energies were typically 5% under the measured ones (in Carrier and Wei, arXiv:cond-mat/0403409), while its gaps are usually too narrow, and its spin splittings have had only one test against measurement (Sakano et al., arXiv:1205.3005)."}, "notes": ["The bands, and so the gap, were made self-consistent with spin–orbit coupling, with no atom moved.", "The crystal has an inversion, which with time reversal keeps every level twofold, so no band's spins are split.", "Coordinates of k are in the reciprocal axes of the conventional cell.", "The remaining notes are on the crystal's structure and ground state.", "The gap in r²SCAN is typically 20 to 30% too narrow, by our tests."], "structure": {"cell": {"a": 9.406, "b": 8.906, "c": 5.142, "beta": 99.63}, "sites": [["Sc", "4e", 0, 0.0984, 0.25], ["Ga", "4e", 0, 0.7178, 0.25], ["Al", "8f", 0.19, 0.4106, 0.2968], ["O", "8f", 0.1105, 0.2637, 0.0979], ["O", "8f", 0.1184, 0.0947, 0.6336], ["O", "8f", 0.1367, 0.4226, 0.6148]], "relaxed_in": "r²SCAN", "starting_structure": "a calculated one from the Alexandria database"}, "values": {"r²SCAN_gap_without_the_coupling_eV": 4.55, "r²SCAN_gap_with_the_coupling_eV": 4.55, "valence_top_at": "zone-boundary point k = (1, 0, 0)", "conduction_bottom_at": "Γ", "valence_spin_splitting_meV": 0, "valence_spin_splitting_coefficient_α_eV_Å": 0, "conduction_spin_splitting_meV": 0, "conduction_spin_splitting_coefficient_α_eV_Å": 0}, "ground_state": {"method": "r²SCAN", "program": "dft", "energy_above_hull_meV_per_atom": 64, "magnetic_order": "none"}, "notes_on_the_results": {"notes": ["Without the coupling, neither edge is a threefold level that lies clear of the other bands, so no split-off energy is given."]}, "run_times": {"this_property": ["r²SCAN+SOC single point with band energies (20 atoms, 48 k-points, with a search for the band edges over many further k-points): 14 s on 16 vCPUs (AMD EPYC)."]}}